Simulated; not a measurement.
{"formula": "NH4BeF3", "space_group": "P2_1/c", "property": "Seebeck coefficient against doping and temperature", "of": {"carriers": "electrons"}, "method": {"name": "Boltzmann equation at a constant relaxation time, on HSE06's bands with spin–orbit coupling, as our own script fitted them to its levels and r²SCAN's", "program": "The DFT code and BoltzTraP2 26.3.1", "known_error": "In our only tests with gaps over 1 eV in r²SCAN, on three oxides and TiCoSb, whose gaps reach 2.2 eV, it fell short of all 14 measured coefficients, typically by a third. Our checks add no k-points between the lines that a note describes, so a value can occasionally be off by several times what they show, above all where many bands cross near an edge, as in a supercell."}, "notes": ["Each mass is that of one parabolic band with as many electrons and the same conductivity or Seebeck coefficient.", "The values without an axis are for grains of all orientations side by side. In so low a symmetry the axes are the conductivity's principal ones, which are found anew at each doping and temperature.", "While one sign of carrier conducts, the coefficient depends on how the relaxation time changes with energy, and not on its length. The second set of values has scattering in proportion to the density of states, which in doped crystals missed measurements by more, nearly always falling short, and sometimes had the wrong sign.", "The highest power factor is sought among the dopings of 10¹⁷ to 10²¹ per cm³ that give the coefficient the carriers' own sign, and leave the Fermi level within 0.5 eV of the gap.", "Doping only moves the Fermi level in the static crystal's bands, which is crude at 10²¹ per cm³. Phonon drag and polarons are left out, and whether the crystal can be so doped or so heated isn't calculated.", "The remaining notes are on the crystal's structure and ground state.", "The gap in r²SCAN+rVV10 is typically 20 to 30% too narrow, by our tests."], "caution": "Some of these results are doubtful; see the notes after them.", "values": {"net_doping_per_cm3": [1e+18, 1e+19, 1e+20, 1e+21], "seebeck_coefficient_microvolt_per_K": {"300 K": [-430, -237, -82, null], "600 K": [-520, -324, -144, null], "900 K": [-573, -376, -188, null]}, "seebeck_coefficient_with_scattering_by_density_of_states_microvolt_per_K": {"300 K": [-386, -196, -56, null], "600 K": [-474, -279, -107, null], "900 K": [-526, -329, -147, null]}, "seebeck_coefficient_by_axis_microvolt_per_K": {"best conducting": {"300 K": [-430, -237, -82, null], "600 K": [-520, -324, -144, null], "900 K": [-573, -376, -188, null]}, "second": {"300 K": [-430, -237, -82, null], "600 K": [-520, -323, -143, null], "900 K": [-572, -375, -187, null]}, "third": {"300 K": [-430, -237, -82, null], "600 K": [-520, -323, -144, null], "900 K": [-573, -376, -188, null]}}, "conductivity_over_relaxation_time_1e18_per_ohm_m_s": {"300 K": [0.046, 0.46, 4.5, null], "600 K": [0.045, 0.45, 4.4, null], "900 K": [0.044, 0.44, 4.4, null]}, "conductivity_over_relaxation_time_by_axis_1e18_per_ohm_m_s": {"best conducting": {"300 K": [0.049, 0.49, 4.8, null], "600 K": [0.049, 0.49, 4.8, null], "900 K": [0.048, 0.48, 4.7, null]}, "second": {"300 K": [0.045, 0.45, 4.4, null], "600 K": [0.044, 0.44, 4.3, null], "900 K": [0.043, 0.43, 4.3, null]}, "third": {"300 K": [0.043, 0.43, 4.2, null], "600 K": [0.043, 0.43, 4.2, null], "900 K": [0.042, 0.42, 4.2, null]}}, "fermi_level_above_the_conduction_band_bottom_eV": {"300 K": [-0.06, 0.0, 0.12, null], "600 K": [-0.18, -0.06, 0.11, null], "900 K": [-0.32, -0.14, 0.08, null]}, "conductivity_mass_in_electron_masses": {"300 K": [0.62, 0.62, 0.63, null], "600 K": [0.62, 0.63, 0.63, null], "900 K": [0.63, 0.63, 0.64, null]}, "seebeck_mass_in_electron_masses": {"300 K": [0.61, 0.61, 0.62, null], "600 K": [0.61, 0.61, 0.62, null], "900 K": [0.62, 0.62, 0.62, null]}, "highest_power_factor_over_relaxation_time_1e10_W_per_m_K2_s": {"300 K": 3.3, "600 K": 9.2, "900 K": 17}, "doping_at_that_power_factor_per_cm3": {"300 K": 4e+19, "600 K": 1e+20, "900 K": 2e+20}, "seebeck_coefficient_at_that_power_factor_microvolt_per_K": {"300 K": -132, "600 K": -131, "900 K": -134}, "gap_of_these_bands_eV": 9.19}, "structure": {"cell": {"a": 5.699, "b": 4.561, "c": 13.392, "beta": 114.58}, "sites": [["N", "4e", 0.1692, 0.2243, 0.3993], ["H", "4e", 0.0571, 0.0397, 0.3885], ["H", "4e", 0.0606, 0.0874, 0.8867], ["H", "4e", 0.2574, 0.2183, 0.347], ["H", "4e", 0.3141, 0.2279, 0.4782], ["Be", "4e", 0.4162, 0.1569, 0.1787], ["F", "4e", 0.1277, 0.2213, 0.1298], ["F", "4e", 0.4507, 0.738, 0.3934], ["F", "4e", 0.4539, 0.6848, 0.7056]], "relaxed_in": "r²SCAN+rVV10", "starting_structure": "a measured one from the Crystallography Open Database"}, "ground_state": {"method": "r²SCAN+rVV10", "program": "dft", "energy_above_hull_meV_per_atom": 0, "magnetic_order": "none"}, "notes_on_the_results": {"notes": ["The bands are r²SCAN's, corrected by a fit to HSE06's own levels at 36 k-points. Near the edges the fit misses a point that is left out of it by about 2 meV, on average.", "The bands have a gap of 9.19 eV, against a gap of 7.73 eV in r²SCAN with spin–orbit coupling.", "The sums count the calculated bands' states within 1.2 eV of the band edges, with BoltzTraP2's limit on the Fermi function's argument (fd._FD_XMAX) set to 60. For the second set, our script finds the mean squared velocity at each energy in bins of 0.005 meV, on up to eight randomly shifted k-meshes.", "BoltzTraP2 interpolated the bands from 643 k-points that symmetry leaves distinct, and misses further points near the edges by about 1 meV. The crystal's lattice planes lie up to 12.2 Å apart, so each k-point near a band edge was put on a line of 16 across the zone, at right angles to those planes. As a check, the sums were repeated with lines of half as many, and with a Fourier series that is smoother from one line to the next, each time with other random shifts. That changes the given tables of Seebeck coefficients and conductivities by 2% or less, with a coefficient's size taken as at least 86 μV/K and at most 500.", "A null Seebeck coefficient at one doping is where the Fermi level would lie over 0.5 eV beyond the gap, which wasn't calculated.", "The remaining notes are on the crystal's structure and ground state.", "Its volume ends 7% smaller than in the measured structure from which it began. The calculation leaves out thermal and zero-point expansion.", "The crystal's relaxation began in space group Pc with 36 atoms in the primitive cell, and ended within 0.03 Å of the higher symmetry of space group P2_1/c."]}, "run_times": {"this_property": ["r²SCAN single point (36 atoms, 32 k-points): 15 s on 4 vCPUs (AMD EPYC).", "r²SCAN single point (36 atoms, 120 k-points): 12 s on 16 vCPUs (AMD EPYC).", "r²SCAN single point with band energies, 2 runs (36 atoms, 32 k-points): 9 s (bands at 19 k-points) and 15 s (bands at 88 k-points) on 16 vCPUs (AMD EPYC).", "r²SCAN+SOC single point with band energies, 4 runs (36 atoms, 32 k-points): from 21 s (bands at 6 k-points) to 76 s (bands at 89 k-points) on 16 vCPUs (AMD EPYC), summing to 3.0 min.", "Gaussian-process model of a hybrid's correction to the bands, 3 runs: 1 to 2 s each on 4 vCPUs (AMD EPYC), summing to 5 s.", "HSE06+SOC single point with band energies, 2 runs (36 atoms, 12 k-points, light settings): 2.6 min (bands at 12 k-points) and 3.7 min (bands at 18 k-points) on 16 vCPUs (AMD EPYC).", "r²SCAN+SOC single point with band energies, 5 runs (36 atoms, 32 k-points): from 2.4 min (bands at 103 k-points) to 7.5 min (bands at 104 k-points) on 16 vCPUs (Intel Xeon), summing to 18 min.", "BoltzTraP2, band interpolation and Boltzmann transport, 3 runs (36 atoms, 22 bands): from 43 s (327 irreducible k-points) to 64 s (643 irreducible k-points) on 4 vCPUs (Intel Xeon), summing to 2.8 min.", "Together these used 7.7 vCPU-hours."]}}